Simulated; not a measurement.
{"formula": "YNiAu", "space_group": "C2/m", "property": "orbital make-up of the electronic states", "method": {"name": "r²SCAN, with Löwdin's projections of the states", "program": "our DFT code", "known_error": "In our tests on 61 crystals, our DFT code and VASP agreed within 0.05 eV on a centre and 1 point on a share nine times in ten, but another choice of orbitals often changes a share by 10 to 60% of itself, and typically moves a centre by 0.1 eV, or by 0.3 for an early metal's d and 0.7 for a metal's p."}, "notes": ["Our DFT code projects the states on free atoms' orbitals, made orthogonal by Löwdin's method, and our own script averages over energy, so counts and shares are approximate.", "A shell's centre is the mean energy of the middle 80% of its filled states, over all its element's atoms, and its marks are the means around their 10% and 90% points. Its count includes its share of the bonds, so a formally empty shell has one too.", "Energies are from the Fermi level, and states are counted down to −12 eV, or −17 for Y 4d. A shell may have gaps between its marks, so its centre is a mean and needn't be a level. Weight in a distant band can pull a mark far out, and the centre too.", "Densities of states are of both spins, and are converged to about 5%, except beside narrow peaks and in dips. Those at the Fermi level are averaged over about 0.1 eV, so beside a steep edge they take in its tail.", "The rest of the states lies in shells that aren't named, such as most elements' outer s, or in no orbital, as between the atoms. Most metals' empty p shells aren't projected on, so their neighbours' counts and shares take in part of that weight.", "The d shell of Y is wide enough to take in part of the neighbours' states, so its weight in the filled states and at the Fermi level can be too high.", "These states are calculated without spin–orbit coupling, which would split Au 5d."], "structure": {"cell": {"a": 9.89, "b": 4.034, "c": 6.91, "beta": 125.55}, "sites": [["Y", "4i", 0.0597, 0, 0.3068], ["Ni", "4i", 0.3658, 0, 0.3323], ["Au", "4i", 0.3204, 0, 0.9018]], "relaxed_in": "r²SCAN", "starting_structure": "a calculated one from the Alexandria database"}, "values": {"filled_shells": {"Y 4d": {"electrons_per_atom": 2.1, "centre_eV": -2.56, "lower_mark_eV": -5.7, "upper_mark_eV": -0.4}, "Ni 3d": {"electrons_per_atom": 8.9, "centre_eV": -1.62, "lower_mark_eV": -2.9, "upper_mark_eV": -0.7}, "Au 5d": {"electrons_per_atom": 9.6, "centre_eV": -5.0, "lower_mark_eV": -5.9, "upper_mark_eV": -3.3}}, "states_at_the_fermi_level_per_eV_per_atom": 0.68, "mean_states_per_eV_per_atom_in_ranges_from_the_fermi_level": {"−1.5 to 0 eV": 1.3, "−0.3 to 0 eV": 0.6, "0 to 0.3 eV": 0.6, "0 to 1.5 eV": 0.59}, "shares_at_the_fermi_level_percent": {"Y 4d": 38, "Ni 3d": 33, "Au 5d": 3, "the rest": 25}, "states_at_the_fermi_level_per_eV_per_atom_of_its_element": {"Y 4d": 0.78, "Ni 3d": 0.68, "Au 5d": 0.069}}, "ground_state": {"method": "r²SCAN", "program": "our DFT code", "energy_above_hull_meV_per_atom": 65, "magnetic_order": "none"}, "notes_on_the_results": {"notes": ["Within 1.5 eV of the Fermi level the density of states, per eV and atom and averaged over about 0.1 eV, is highest (2.45) at −1.35 eV. It stays above half of that from −1.73 to −0.73 eV, which reaches beyond those 1.5 eV. Within 1.5 eV of the Fermi level it is lowest (0.49) at +0.55 eV."]}, "run_times": {"this_property": ["Our DFT code, r²SCAN single point with density of states (6 atoms, 10×10×10 k-mesh, 19×19×19 k-mesh for the density of states): 60 s on 16 vCPUs (AMD EPYC)."]}}